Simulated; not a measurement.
{"material": "amorphous SiO₂/largely crystalline HfO₂ with an oxide layer of 75% Mg and 25% Ge", "family": "dipole layers between amorphous silica and largely crystalline hafnia", "design": {"dopant": "Ge", "codopant": "Mg", "share": 75}, "added_cations_1e14_per_cm2": {"Ge": 1.81, "Mg": 5.44}, "method": "Learned potentials made this structure. NEP89 quenched the two films, and PET-MAD relaxed them, and then, with every mass set to 25 u, melted the middle of the stack at 5000 K, held it at 3200 K for 4.5 ps, cooled it to 1400 K in 9 ps and then to 100 K, and relaxed it. r²SCAN at 500 eV (PAW, Γ point, dipole correction) then relaxed it for up to 12 steps, towards 0.12 eV/Å. Atoms tagged 0 stayed where the potentials put them, and those tagged 2 moved as one body. The undoped stacks' and crystalline oxides' values were calculated beforehand in the DFT code, with the same PAW files. A threshold shift is the vacuum step of a blank, which is the same stack with a layer of HfO₂, less this stack's.", "check_against_measurements": "This method missed its check: for six elements, differences between mean shifts were 0.32 V off, where 0.25 was allowed and predicting no change gives 0.44. That supports a large change's direction, and not its size. The other quantities are unchecked. No measured shift was compared for Ge.", "limits": "There is no silicon channel, gate metal or fixed charge, and the layer was put at the interface by hand. The potentials have no explicit long-range electrostatics. PET-MAD's energies favour large dipoles more than r²SCAN's do, so it probably exaggerates differences between layers. The slab's free faces can set its gap. The melt's height is fixed by an assumed volume for each oxide, which the added thickness mostly repeats.", "note": "This is one small glass. Its step scatters from glass to glass by 0.6 to 1.2 V, depending on the layer, so only the mean of many is a prediction. A state's shares are as the DFT code divides it among the atoms, and another division would give other shares.", "zero_of_the_shifts": "The blank only adds HfO₂ to HfO₂, which should shift nothing, yet its vacuum step lies 0.26 ± 0.05 V from that of the stack with no layer, for an unknown cause. So the zero of these shifts is unsure by about that much, and those from the blank were mostly more negative than the measured ones.", "threshold_shift_of_all_cells_V": {"mean": -0.305, "standard_error": 0.086, "cells": 127, "mean_from_the_stack_with_no_layer": -0.042}, "r2SCAN": {"vacuum_step_hafnia_less_silica_eV": 1.339, "slab_gap_eV": 2.798, "highest_filled_state_shares": {"O": 0.94, "Si": 0.0, "Hf": 0.05, "Mg": 0.0, "Ge": 0.0}, "lowest_empty_state_shares": {"O": 0.67, "Si": 0.26, "Hf": 0.0, "Mg": 0.06, "Ge": 0.01}, "threshold_shift_V": -2.678, "largest_force_left_eV_per_angstrom": 0.115, "dopants": {"Ge": {"effective_coordination_number": 3.94, "oxygen_bond_angstrom": 1.747, "share_of_its_oxygens_on_Si": 0.75, "share_of_its_oxygens_on_Hf": 0.12}, "Mg": {"effective_coordination_number": 4.34, "oxygen_bond_angstrom": 2.028, "share_of_its_oxygens_on_Si": 0.48, "share_of_its_oxygens_on_Hf": 0.62}}, "Si_O_Si_bridges": 38, "oxygens_on_one_Si": 20, "O_O_bonds": 0}, "structure_from_the_learned_potentials": {"cell_angstrom": [10.5, 10.5, 29.0], "elements": "O Si O O O O Si O O O Si O O O Si O O Si O Si O Si O O O Si O Si Si O Si Si O O O O Si O O O O O Si O O O O O Si Si Si Si O O O O O O O O Si O O Si Si Si O O Si O Si O Hf O O O Hf Hf Hf O O O Hf Hf O O O Hf Hf O O Hf O O O O Hf O O Hf Hf Hf O O O O O O Hf O Hf O O O O O Hf O Hf Hf O Hf O Hf O O O O O O Hf O Hf O O O O O Hf Hf O O O O Mg O Mg Mg O Mg O Ge O O Mg O O O O O Mg Ge", "tags": "101011110110010110111010100010111101110000100001001010100100000101101100222222211122122112121111122112221122211121212121212121212211221212111211111111111111111111", "positions_angstrom": [[3.903, 3.978, 17.733], [9.276, 6.598, 9.154], [10.404, 10.398, 12.647], [2.996, 5.014, 5.437], [7.312, 3.133, 11.066], [9.602, 7.83, 12.666], [2.686, 1.281, 16.149], [1.349, 4.11, 17.122], [1.563, 6.036, 7.168], [8.98, 6.234, 10.67], [10.165, 1.347, 11.99], [9.256, 2.443, 7.722], [2.486, 1.594, 9.162], [9.575, 2.34, 13.092], [8.118, 1.306, 7.611], [9.068, 1.151, 10.808], [3.044, 8.095, 14.381], [5.619, 5.34, 8.708], [2.966, 9.778, 11.99], [3.761, 9.057, 10.745], [1.84, 5.642, 19.485], [3.418, 9.474, 7.691], [3.001, 5.468, 15.555], [8.483, 7.932, 8.636], [5.154, 10.154, 13.604], [4.455, 5.193, 6.14], [5.246, 6.572, 5.778], [1.819, 4.564, 6.505], [6.183, 9.923, 12.371], [4.248, 5.209, 7.798], [2.864, 4.109, 16.492], [1.652, 2.728, 9.984], [3.506, 5.502, 12.294], [6.372, 5.137, 12.789], [0.328, 7.123, 9.101], [5.346, 8.872, 11.335], [8.474, 2.215, 14.314], [2.72, 3.948, 10.419], [0.644, 3.569, 9.009], [4.739, 2.2, 7.854], [10.146, 8.079, 6.727], [4.772, 8.794, 7.116], [9.789, 6.36, 12.114], [6.522, 4.073, 8.189], [7.016, 1.912, 6.577], [3.622, 9.763, 9.294], [6.17, 6.789, 8.236], [6.448, 0.739, 11.456], [5.922, 2.996, 7.098], [5.887, 7.631, 6.863], [7.533, 1.578, 10.593], [8.675, 8.676, 7.21], [0.968, 2.045, 11.262], [8.685, 10.321, 7.259], [4.896, 3.195, 11.989], [0.257, 4.085, 6.402], [2.465, 3.141, 7.026], [0.892, 6.137, 12.012], [2.119, 8.528, 7.544], [7.323, 1.287, 9.025], [10.026, 3.853, 7.855], [3.101, 0.407, 6.958], [5.366, 3.873, 5.838], [4.044, 4.368, 11.306], [0.922, 7.451, 7.607], [6.47, 3.525, 12.407], [9.223, 5.158, 13.004], [9.201, 5.213, 8.255], [6.311, 5.946, 14.229], [5.121, 5.228, 10.275], [3.167, 1.871, 7.706], [7.318, 8.254, 6.373], [9.691, 2.446, 22.033], [8.336, 9.45, 23.494], [3.085, 5.946, 23.504], [8.335, 5.945, 23.495], [9.704, 5.945, 22.026], [7.034, 4.193, 23.132], [9.703, 9.447, 22.025], [9.447, 5.841, 19.844], [1.17, 1.205, 16.653], [6.499, 0.837, 17.844], [1.789, 7.695, 23.133], [7.04, 7.696, 23.125], [4.269, 9.387, 19.849], [8.277, 0.71, 21.543], [5.886, 2.448, 23.561], [9.494, 5.161, 14.958], [8.729, 7.917, 19.269], [3.027, 4.188, 21.552], [3.399, 7.509, 10.581], [1.781, 0.698, 23.14], [8.498, 8.428, 17.395], [1.725, 9.539, 19.409], [9.164, 5.961, 16.879], [3.67, 1.031, 17.463], [2.902, 0.566, 19.421], [0.633, 2.446, 23.563], [5.556, 4.193, 21.748], [5.453, 7.923, 18.992], [2.413, 7.642, 19.397], [4.451, 5.946, 22.031], [0.308, 4.193, 21.75], [5.896, 5.951, 23.553], [7.001, 9.153, 19.529], [9.386, 2.321, 19.946], [3.04, 7.698, 21.549], [5.555, 0.7, 21.749], [4.439, 2.447, 22.04], [9.55, 3.839, 18.088], [5.48, 2.46, 18.245], [7.074, 6.533, 18.997], [5.897, 9.444, 23.555], [9.036, 3.27, 15.401], [5.566, 7.698, 21.737], [1.642, 2.177, 19.322], [7.034, 0.699, 23.132], [6.861, 2.419, 19.769], [4.451, 9.448, 22.033], [4.162, 7.082, 15.863], [3.077, 2.449, 23.521], [0.087, 2.121, 18.072], [8.278, 4.187, 21.544], [8.137, 3.955, 19.493], [0.644, 5.949, 23.557], [4.251, 2.319, 19.86], [3.085, 9.449, 23.505], [6.777, 4.136, 17.864], [0.307, 0.7, 21.75], [3.026, 0.71, 21.554], [7.124, 5.985, 17.043], [8.224, 0.728, 14.758], [1.782, 4.193, 23.14], [8.328, 2.448, 23.512], [0.494, 7.477, 18.191], [0.318, 7.697, 21.74], [7.752, 6.259, 14.888], [8.291, 7.698, 21.539], [7.892, 0.557, 19.415], [0.285, 5.487, 18.288], [9.462, 9.602, 19.977], [0.643, 9.443, 23.556], [2.822, 0.283, 14.868], [9.162, 0.766, 17.846], [4.937, 6.884, 11.927], [7.036, 2.812, 13.708], [1.992, 6.291, 13.752], [10.144, 7.777, 16.378], [3.433, 7.722, 17.634], [2.028, 6.195, 10.555], [9.611, 9.108, 15.118], [3.456, 9.691, 13.715], [5.825, 7.579, 16.944], [3.04, 2.779, 15.563], [2.871, 3.901, 19.552], [5.387, 7.203, 13.863], [0.518, 6.367, 15.035], [7.567, 9.313, 12.834], [5.599, 5.384, 15.592], [4.35, 6.484, 19.842], [8.407, 10.174, 16.387], [9.232, 9.338, 13.478]]}, "structure_after_r2SCAN": {"cell_angstrom": [10.5, 10.5, 29.0], "elements": "O Si O O O O Si O O O Si O O O Si O O Si O Si O Si O O O Si O Si Si O Si Si O O O O Si O O O O O Si O O O O O Si Si Si Si O O O O O O O O Si O O Si Si Si O O Si O Si O Hf O O O Hf Hf Hf O O O Hf Hf O O O Hf Hf O O Hf O O O O Hf O O Hf Hf Hf O O O O O O Hf O Hf O O O O O Hf O Hf Hf O Hf O Hf O O O O O O Hf O Hf O O O O O Hf Hf O O O O Mg O Mg Mg O Mg O Ge O O Mg O O O O O Mg Ge", "tags": "101011110110010110111010100010111101110000100001001010100100000101101100222222211122122112121111122112221122211121212121212121212211221212111211111111111111111111", "positions_angstrom": [[3.804, 3.991, 17.472], [9.276, 6.598, 9.154], [10.438, 10.355, 12.498], [2.996, 5.014, 5.437], [7.351, 3.119, 11.032], [9.848, 7.774, 12.514], [2.625, 1.318, 15.924], [1.234, 4.211, 16.749], [1.563, 6.036, 7.168], [8.943, 6.205, 10.648], [10.203, 1.326, 11.915], [9.256, 2.443, 7.722], [2.486, 1.594, 9.162], [9.521, 2.277, 12.986], [8.118, 1.306, 7.611], [9.175, 1.195, 10.657], [3.083, 8.084, 14.201], [5.619, 5.34, 8.708], [3.038, 9.801, 11.904], [3.825, 9.04, 10.712], [1.823, 5.638, 19.27], [3.418, 9.474, 7.691], [3.012, 5.467, 15.281], [8.483, 7.932, 8.636], [5.245, 10.099, 13.535], [4.455, 5.193, 6.14], [5.246, 6.572, 5.778], [1.819, 4.564, 6.505], [6.285, 9.84, 12.324], [4.248, 5.209, 7.798], [2.785, 4.132, 16.224], [1.67, 2.74, 9.984], [3.526, 5.502, 12.219], [6.382, 5.147, 12.66], [0.328, 7.123, 9.101], [5.416, 8.868, 11.234], [8.456, 2.135, 14.238], [2.779, 3.93, 10.357], [0.644, 3.569, 9.009], [4.739, 2.2, 7.854], [10.146, 8.079, 6.727], [4.772, 8.794, 7.116], [9.83, 6.246, 12.066], [6.522, 4.073, 8.189], [7.016, 1.912, 6.577], [3.622, 9.763, 9.294], [6.17, 6.789, 8.236], [6.609, 0.696, 11.486], [5.922, 2.996, 7.098], [5.887, 7.631, 6.863], [7.614, 1.572, 10.582], [8.675, 8.676, 7.21], [1.024, 2.075, 11.281], [8.685, 10.321, 7.259], [4.936, 3.16, 11.948], [0.257, 4.085, 6.402], [2.465, 3.141, 7.026], [0.903, 5.905, 11.889], [2.119, 8.528, 7.544], [7.323, 1.287, 9.025], [10.026, 3.853, 7.855], [3.101, 0.407, 6.958], [5.366, 3.873, 5.838], [4.078, 4.334, 11.29], [0.922, 7.451, 7.607], [6.508, 3.526, 12.368], [9.215, 5.077, 12.954], [9.201, 5.213, 8.255], [6.366, 5.983, 14.094], [5.141, 5.217, 10.254], [3.167, 1.871, 7.706], [7.318, 8.254, 6.373], [9.608, 2.455, 21.787], [8.253, 9.459, 23.247], [3.002, 5.955, 23.257], [8.252, 5.954, 23.248], [9.621, 5.954, 21.78], [6.951, 4.202, 22.886], [9.62, 9.456, 21.778], [9.386, 5.859, 19.63], [1.097, 1.234, 16.37], [6.431, 0.871, 17.59], [1.706, 7.704, 22.887], [6.958, 7.705, 22.878], [4.173, 9.375, 19.597], [8.194, 0.719, 21.297], [5.803, 2.457, 23.315], [9.559, 5.04, 14.922], [8.678, 7.916, 19.08], [2.944, 4.197, 21.306], [3.455, 7.495, 10.529], [1.698, 0.707, 22.894], [8.364, 8.277, 17.149], [1.654, 9.573, 19.124], [9.167, 5.922, 16.712], [3.608, 1.062, 17.218], [2.826, 0.594, 19.18], [0.55, 2.455, 23.316], [5.473, 4.203, 21.502], [5.403, 7.916, 18.836], [2.35, 7.676, 19.184], [4.368, 5.955, 21.784], [0.225, 4.202, 21.504], [5.813, 5.96, 23.307], [6.947, 9.174, 19.292], [9.286, 2.286, 19.685], [2.957, 7.707, 21.302], [5.472, 0.709, 21.502], [4.356, 2.456, 21.793], [9.53, 3.85, 17.914], [5.431, 2.498, 17.999], [7.024, 6.522, 18.837], [5.814, 9.454, 23.308], [9.118, 3.099, 15.346], [5.483, 7.707, 21.49], [1.56, 2.198, 19.01], [6.951, 0.708, 22.886], [6.775, 2.447, 19.528], [4.368, 9.457, 21.786], [4.145, 7.082, 15.704], [2.994, 2.458, 23.275], [-0.029, 2.092, 17.799], [8.195, 4.196, 21.298], [8.06, 3.967, 19.26], [0.561, 5.959, 23.311], [4.181, 2.332, 19.604], [3.002, 9.458, 23.258], [6.747, 4.182, 17.621], [0.224, 0.709, 21.503], [2.943, 0.719, 21.308], [7.128, 6.086, 16.871], [8.097, 0.634, 14.544], [1.7, 4.202, 22.893], [8.245, 2.457, 23.266], [0.428, 7.477, 18.018], [0.235, 7.706, 21.494], [7.818, 6.221, 14.734], [8.208, 7.707, 21.293], [7.818, 0.581, 19.189], [0.259, 5.484, 18.137], [9.398, 9.615, 19.719], [0.56, 9.452, 23.31], [2.812, 0.313, 14.654], [9.073, 0.709, 17.593], [4.999, 6.854, 11.83], [7.051, 2.864, 13.697], [2.003, 6.251, 13.64], [10.114, 7.739, 16.201], [3.332, 7.677, 17.403], [2.125, 6.146, 10.544], [9.614, 9.098, 14.97], [3.527, 9.687, 13.614], [5.772, 7.63, 16.788], [2.961, 2.803, 15.293], [2.832, 3.899, 19.321], [5.485, 7.258, 13.689], [0.483, 6.348, 14.835], [7.653, 9.11, 12.667], [5.607, 5.445, 15.432], [4.29, 6.465, 19.617], [8.274, 10.082, 16.196], [9.314, 9.233, 13.311]]}, "run_times": ["melt and quench of 2 cells with the learned potential PET-MAD, 64 runs (162 atoms): 1,965 to 5,062 s each on 4 vCPUs (AMD EPYC, Intel Xeon).", "r²SCAN relaxation, 128 runs (162 atoms): 95 to 1,274 s each on 16 vCPUs (AMD EPYC, Intel Xeon).", "HSE06 single point, 3 runs (162 atoms): 422 to 584 s each on 16 vCPUs (AMD EPYC)."]}